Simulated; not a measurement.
{"formula": "CeCo3B2", "space_group": "P6/mmm", "property": "relaxed structure and ground state", "method": {"name": "r²SCANh", "program": "dft", "in_general": "The crystal is relaxed with density functional theory in a plane-wave PAW code, using r²SCANh, a hybrid of r²SCAN with a tenth of exact exchange, with spin. DFT starts from a learned potential's guess (PET-MAD or PET-OMat) where that lies near the starting structure, and from the starting structure too where the guess goes far. A few collinear magnetic orders are tried wherever a moment survives, and the relaxation keeps the starting symmetry unless such an order lowers it. All this is at 0 K, for perfectly ordered crystals, without zero-point energy, spin–orbit coupling, a Hubbard U or long-range dispersion forces. Here r²SCAN relaxes each crystal first and searches its magnetic orders. r²SCANh then relaxes it again on a coarser k-mesh, and its energy is corrected to the usual mesh by the change that r²SCAN shows between the two. That leaves an error of about 2 meV per atom in an insulator, and up to 20 in a metal. Where both functionals give a crystal no moments and a gap of over 0.15 eV, and r²SCAN shows that the coarser mesh displaces its structure, that is corrected in the same way.", "caveats": ["Elemental Ce has several states of the f electrons in r²SCANh, and we haven't checked that the lowest is found. So a formation energy is less sure than usual.", "In a magnetic alloy or element, r²SCANh has several states of the d orbitals, and one of lower symmetry may lie below this one. In our tests in HSE06 one did in four of eight such metals, by 0.04 to 0.21 eV per atom.", "The hcp Co that was compared keeps the crystal's symmetry. In our tests in HSE06, a state of its d orbitals with lower symmetry lay up to 0.11 eV per atom below that, though still above fcc Co."]}, "notes": ["Ce's 4f electrons are in the valence. Functionals often place such levels poorly, and we haven't tested r²SCANh on them.", "In a magnetic alloy or element, r²SCANh has several states of the d orbitals, and one of lower symmetry may lie below this one. In our tests in HSE06 one did in four of eight such metals, by 0.04 to 0.21 eV per atom.", "r²SCANh began from r²SCAN's result, and ran on a coarser k-mesh. Its energy is corrected to the usual mesh by the change that r²SCAN shows between the two, which in a metal leaves it uncertain by 5 to 20 meV per atom.", "The hcp Co that was compared keeps the crystal's symmetry. In our tests in HSE06, a state of its d orbitals with lower symmetry lay up to 0.11 eV per atom below that, though still above fcc Co.", "Elemental Ce has several states of the f electrons in r²SCANh, and we haven't checked that the lowest is found. So a formation energy is less sure than usual."], "values": {"volume_Å3_per_atom": 11.1, "density_g_per_cm3": 8.44, "formation_energy_eV_per_atom": -0.313, "band_gap_eV": 0.0, "magnetic_order": "ferrimagnetic", "net_spin_moment_μB_per_formula_unit": 0.02, "largest_atomic_spin_moment_μB": 1.15}, "structure": {"cell": {"a": 5.153, "c": 2.896}, "sites": [["Ce", "1a", 0, 0, 0], ["Co", "3g", 0.5, 0, 0.5], ["B", "2c", "1/3", "2/3", 0]], "relaxed_in": "r²SCANh", "starting_structure": "a measured one from the Crystallography Open Database", "before_relaxation": {"space_group": "P6/mmm", "cell": {"a": 5.061, "c": 3.038}, "sites": [["Ce", "1a", 0, 0, 0], ["Co", "3g", 0.5, 0, 0.5], ["B", "2c", "1/3", "2/3", 0]]}}, "measured": ["Measured at an unlisted temperature: a = 5.061 Å and c = 3.038 Å (Monatshefte für Chemie 104, 1623, 1973; COD 1510931). The relaxed volume is 1.2% smaller."], "notes_on_the_results": {"notes": ["Relaxed CeCo₃B₂: space group P6/mmm, 6 atoms in the primitive cell, 11.10 Å³ per atom, 8.44 g/cm³", "Neighbours: Ce has 2 Ce at 2.90 Å, 12 Co at 2.96 Å and 6 B at 2.98 Å. Co has 4 B at 2.08 Å, 4 Co at 2.58 Å and 4 Ce at 2.96 Å [2 more Co at 2.90 Å]. B has 6 Co at 2.08 Å and 3 Ce at 2.98 Å [BCo₆Ce₃ tricapped trigonal prism].", "Formation energy: −0.313 eV per atom, from double hcp Ce (space group P6_3/mmc, ferrimagnetic in the lowest state that our search found in r²SCANh; r²SCANh puts this form 228 meV per atom lower than fcc Ce), ferromagnetic fcc Co (space group Fm-3m; r²SCANh puts this form 136 meV per atom lower than hcp Co) and α-rhombohedral B (space group R-3m).", "Magnetism: ferrimagnetic, with a net moment of 0.02 μB per formula unit (μ₀M = 0.004 T). Co spins are opposed in 2/3 of the Co–Co pairs at 2.58 Å and in none at 2.90 Å. The moments within atomic spheres, whose radii are about 0.4 of each atom's shortest bond and so grow with it, are Ce −0.66; Co 1.09 and −1.15 μB. This order is the lowest that a search in r²SCAN found from 13 collinear starts. In r²SCAN itself, the best order with opposed spins lies 24 meV per Ce or Co atom below parallel spins.", "This order strains the crystal by up to 0.7%, which is averaged out in the structure above.", "r²SCAN had relaxed the crystal to 10.98 Å³ per atom.", "Band gap (r²SCANh): none, so it is a metal."]}, "run_times": {"this_calculation": ["r²SCAN single point, 25 runs: from 7 s (6 atoms, 225 k-points, spin-polarised) to 2.5 min (12 atoms, 288 k-points, spin-polarised, light settings) on 4 vCPUs, summing to 17 min.", "r²SCAN single point, 3 runs (spin-polarised): from 75 s (12 atoms, 288 k-points, light settings) to 1.7 min (12 atoms, 850 k-points) on 16 vCPUs (Intel Xeon), summing to 4.5 min.", "r²SCAN relaxation (6 atoms, 768 k-points, 6 steps): 47 s on 4 vCPUs (Intel Xeon).", "r²SCAN relaxation, 2 runs (spin-polarised): 88 s (6 atoms, 832 k-points, 8 steps) and 1.8 min (12 atoms, 270 k-points, 7 steps) on 16 vCPUs.", "r²SCANh single point, 5 runs (6 atoms, 225 k-points): from 29 s to 4.2 min (spin-polarised) on 16 vCPUs, summing to 12 min.", "PBEsol+U single point, 5 runs (6 atoms, 45 k-points, spin-polarised): 3 to 12 s each on 4 vCPUs (AMD EPYC), summing to 33 s.", "PBEsol+U search for the lowest filling of the orbitals, 2 runs (6 atoms, 45 k-points, spin-polarised, light settings): 11 to 13 s each on 4 vCPUs.", "r²SCANh relaxation, 2 runs (6 atoms, 225 k-points, spin-polarised, 5 steps): 3.5 to 6.0 min each on 16 vCPUs (AMD EPYC).", "Together these used 9.0 vCPU-hours."]}}